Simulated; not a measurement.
{"formula": "Ba2La4As3O2", "space_group": "I4/mmm", "property": "plasma frequency and Fermi velocity", "method": {"name": "r²SCAN+rVV10", "program": "The DFT code and BoltzTraP2 26.3.1", "known_error": "In our tests on 28 metals, its plasma frequencies missed the measured ones by 13% in the median and were mostly too high, most of all in the magnets Fe and FeSn, at 1.7 and 2.6 times the measured."}, "notes": ["BoltzTraP2 interpolated the bands from 198 irreducible k-points. The sums over the Fermi surface are at 300 K, without spin–orbit coupling. The plasma frequency is Drude's, unscreened. All electrons are taken to have one mean free path λ, which isn't calculated. Correlations that make electrons heavier are left out."], "structure": {"cell": {"a": 4.835, "c": 25.589}, "sites": [["Ba", "4e", 0, 0, 0.3008], ["La", "8g", 0, 0.5, 0.077], ["As", "2a", 0, 0, 0], ["As", "4e", 0, 0, 0.1654], ["O", "4e", 0, 0, 0.4039]], "relaxed_in": "r²SCAN+rVV10", "starting_structure": "a calculated one from the Alexandria database"}, "values": {"plasma_frequency_eV": 2.55, "rms_fermi_velocity_1e5_m_per_s": 4.77, "resistivity_times_mean_free_path_1e-16_ohm_m2": 39.9, "lowest_plasma_frequency_eV": 0.26, "highest_plasma_frequency_eV": 3.11, "resistivity_times_mean_free_path_along_best_axis_1e-16_ohm_m2": 26.8, "resistivity_times_mean_free_path_along_worst_axis_1e-16_ohm_m2": null}, "ground_state": {"method": "r²SCAN+rVV10", "program": "dft", "energy_above_hull_meV_per_atom": 39, "magnetic_order": "none"}, "notes_on_the_results": {"notes": ["The plasma frequency is 3.11 eV in the ab plane and 0.26 along c, with a root mean square of 2.55. On their own k-mesh, these sums have 0.30 states per eV and atom at the Fermi level.", "The resistivity times λ is 26.8 × 10⁻¹⁶ Ω m² in the ab plane and 2500 along c, with a harmonic mean of 39.9. A product of over 999 isn't given as a value, since it is only rough, and the k-mesh's noise can make it far too low."]}, "run_times": {"this_property": ["r²SCAN+rVV10 single point with band energies, 5 runs (11 atoms, 144 k-points): from 6 s (bands at 72 k-points) to 35 s (bands at 320 k-points) on 16 vCPUs (AMD EPYC), summing to 1.9 min.", "BoltzTraP2, band interpolation and Boltzmann transport, 3 runs (11 atoms, 5 bands): from 3 s (35 irreducible k-points) to 3 s (198 irreducible k-points) on 4 vCPUs (AMD EPYC), summing to 9 s.", "Together these used 30 vCPU-minutes."]}}